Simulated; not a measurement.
{"case": "Cl as an interstitial at the interface of MoSi₂(110) on Si(001)", "method": "The results below are calculated by density functional theory, and not measured. Each follows the name of its functional. The learned potential PET-MAD relaxed 313 starting structures. From its lowest, the roomiest holes and displacements of the best, r²SCAN in our DFT code (PAW, 500 eV, Gaussian smearing of 0.1 eV) relaxed 38 to 0.02 eV/Å on a shifted 3×2 k-mesh, and gave the listed sites' values on 6×4. The slab has a dipole correction. Its two ends are held, at the distance that PET-MAD's relaxation or else the clean cell gave, unless r²SCAN's stress across it was over 0.3 GPa and so reset that. HSE06, also in our DFT code, ran on the whole cell at r²SCAN's structures. Its value is its difference from r²SCAN on 3×2, added to r²SCAN's. Taking that on 2×1 instead moves the energies and shifts that are given by up to 0.10 eV. For 1 of HSE06's sites our DFT code warned that a state with a gap or unpaired electrons might lie lower, which wasn't pursued. Band edges are the bulk crystal's in the same functional, placed in the cell by the potential at its atoms. For the lower density, only each region's lowest site, and any undistorted rival of a distorted one, were relaxed again by r²SCAN in a wider cell, with spin where they had it and values on 2×3. The meshes leave a change of under about 0.03 eV between the densities unresolved. A site has spin only where a moment is given. Nothing has spin–orbit coupling.", "check_against_measurements": "This method failed its check against measurements: r²SCAN missed 14 segregation and partition energies at silicides and germanides by 0.46 eV (root mean square), against 0.28 eV for guessing zero, though nearly all of those rest on one study each and about half weren't at equilibrium. Its shifts at the lowest site missed 22 measured changes in the effective barrier, mostly at unknown densities of dopant, by 0.26 eV, against 0.29 eV for guessing no change, and had the right sign for only 11 of the 15 that were 0.1 eV or more. No measurement tested the segregation energy from the semiconductor's interior, which site is lowest, the barriers themselves, or any value in HSE06 or at the lower density.", "numerical_checks": "In 24 cases at contacts, r²SCAN single points in VASP came within 0.08 eV of our DFT code's for one segregation energy each and any shift, and a finer k-mesh moved those by up to 0.04 eV. A longer search found no lower site for that energy but for a form of Se in Si that only a dense sheet can take. A slab thinner by a fifth moved four dopants' energies at one contact by up to 0.07 eV from the semiconductor's interior and 0.13 eV from the metal's.", "limits": "This is one ordered interface at 0 K, with one dopant atom in each cell. It has no steps, dislocations, vacancies, clusters or second phases, which can dominate a real sample, and nothing tests whether so much of the dopant would dissolve.", "interface": "Calculated figures here are r²SCAN's, unless another method is named. MoSi₂ (C11b, space group I4/mmm, with a = 3.20 and c = 7.82 Å before straining) is laid with its (110) face on Si(001), and its [1 −1 1] direction along the semiconductor's [1 1 0]. The semiconductor has r²SCAN's own lattice, and the contact is strained to fit it, by +2.3% along that direction and −1.8% across it. This orientation was picked because it fits a small cell, and needn't be the one in which a real film grows. The Si ends in a plane of 6 Si, with 2 bonds between those atoms. The next plane has 2 Si, and the one over it 10 Si and 5 Mo. At the interface, 2 Si lie off the contact's own sites, and are counted with it. The bonds from the semiconductor to the contact, up to 1.2 times the sum of the covalent radii, are 8 Si–Si of 2.41 to 2.62 Å and 6 Si–Mo of 2.50 to 2.71 Å. The slab has 29 Å of the semiconductor under 15 Å of the contact. The contact's far face is held on the strained crystal's sites, and is bare. Hydrogen closes every bond of the semiconductor's far face. The learned potential PET-MAD searched over where each crystal ends and how the two lie, with single atoms of Mo and Si added or removed, and r²SCAN relaxed 10 of its lowest structures. The lowest of those was taken. Short anneals with that potential then found no lower arrangement of the same atoms, and in r²SCAN another is only 0.15 eV higher. The search may have missed a lower structure, and kept only abrupt ones, so any mixing or further reaction of the two crystals is left out. The structure wasn't compared with a measured one.", "definitions": "The segregation energy is that of the cell with Cl on the lowest site found at the interface, less that with it on the lowest found in one side's interior, both as an interstitial. It is negative where the dopant prefers the interface, which reaches from about 3.7 Å under the boundary to 3.2 Å over it. The boundary is the height at which Si, below, meets MoSi₂. The energies in sites count from that lowest site at the interface. Every cell is neutral and has one dopant, so in an interior too the dopants form a sheet. Its carriers can pass to the other side, 1 to 2 nm away, so that reference isn't a bulk crystal's at a set Fermi level. The shift is the doped cell's barrier for electrons less the clean cell's, from the electrostatic potential at the deep atoms of each side, so that it includes any band bending in the first 1 to 2 nm. The barrier for holes changes by as much the other way. A barrier lies between the Fermi level and a band edge of bulk Si, and is negative where the Fermi level is in that band. Cl was also tried in place of Mo or Si, with DFT only where the potential put that near the lowest. Sites that replace different atoms are compared at the chemical potentials that the crystals Si and MoSi₂ set.", "warnings": ["Some of these results are doubtful; see the notes after them."], "dopant_density_in_1e14_per_cm2": 1.12, "segregation_energy_eV": {"from the interior of Si": {"r2SCAN": -2.37, "HSE06": -2.44}, "from the interior of MoSi₂": {"r2SCAN": -7.89, "HSE06": -7.95}}, "electron_barrier_shift_eV": {"r2SCAN": 0.05, "HSE06": 0.08}, "lowest_site_at_the_interface": {"relaxed_in": "r2SCAN", "place": "the interface", "sort": "as an interstitial", "height_over_the_boundary_A": -0.2, "neighbours": "1 Si at 2.35 Å and 1 Mo at 2.46 Å", "largest_move_of_another_atom_A": 1.9}, "partition_energy_eV": {"inside MoSi₂ less inside Si": {"r2SCAN": 5.53, "HSE06": 5.51}}, "barriers_eV": {"r2SCAN": {"clean": {"for electrons": 0.61, "for holes": 0.17}, "doped": {"for electrons": 0.66, "for holes": 0.12}}, "HSE06": {"clean": {"for electrons": 0.82, "for holes": 0.33}, "doped": {"for electrons": 0.9, "for holes": 0.25}}}, "at_a_lower_density_in_r2SCAN": {"dopant_density_in_1e14_per_cm2": 0.56, "segregation_energy_eV": {"from the interior of Si": -2.37, "from the interior of MoSi₂": -7.93}, "electron_barrier_shift_eV": 0.03, "neighbours_at_the_interface": "1 Si at 2.40 Å and 1 Mo at 2.46 Å"}, "over_all_sorts_of_site_in_r2SCAN": {"lowest_sort": {"at the interface": "in place of Si", "inside Si": "as an interstitial", "inside MoSi₂": "in place of Si"}, "segregation_energy_eV": {"from the interior of Si": -2.73, "from the interior of MoSi₂": -4.11}, "electron_barrier_shift_eV": -0.01}, "sites": [{"relaxed_in": "r2SCAN", "place": "the interior of Si", "sort": "as an interstitial", "height_over_the_boundary_A": -15.9, "neighbours": "2 Si at 2.16 to 2.17 Å", "largest_move_of_another_atom_A": 0.8, "counts_as_the_interface": false, "energy_eV": {"r2SCAN": 2.37, "HSE06": 2.44}, "raises_the_upper_ends_levels_against_the_lowers_by_eV": {"r2SCAN": 0.73}}, {"relaxed_in": "r2SCAN", "place": "the interface", "sort": "as an interstitial", "height_over_the_boundary_A": -2.3, "neighbours": "1 Si at 2.09 Å", "largest_move_of_another_atom_A": 1.8, "counts_as_the_interface": true, "energy_eV": {"r2SCAN": 0.14, "HSE06": 0.01}, "electron_barrier_shift_eV": {"r2SCAN": -0.11, "HSE06": -0.09}}, {"relaxed_in": "r2SCAN", "place": "the interface", "sort": "as an interstitial", "height_over_the_boundary_A": -0.2, "neighbours": "1 Si at 2.26 Å and 1 Mo at 2.49 Å", "counts_as_the_interface": true, "energy_eV": {"r2SCAN": 0.15}, "electron_barrier_shift_eV": {"r2SCAN": -0.03}}, {"relaxed_in": "r2SCAN", "place": "the interface", "sort": "as an interstitial", "height_over_the_boundary_A": -0.2, "neighbours": "1 Si at 2.35 Å and 1 Mo at 2.46 Å", "largest_move_of_another_atom_A": 1.9, "counts_as_the_interface": true, "energy_eV": {"r2SCAN": 0.0, "HSE06": 0.0}, "electron_barrier_shift_eV": {"r2SCAN": 0.05, "HSE06": 0.08}}, {"relaxed_in": "r2SCAN", "place": "the interface", "sort": "as an interstitial", "height_over_the_boundary_A": -0.2, "neighbours": "1 Si at 2.18 Å and 1 Mo at 2.49 Å", "largest_move_of_another_atom_A": 0.8, "counts_as_the_interface": true, "energy_eV": {"r2SCAN": 0.15}, "electron_barrier_shift_eV": {"r2SCAN": -0.09}}, {"relaxed_in": "r2SCAN", "place": "the interface", "sort": "in place of Si", "height_over_the_boundary_A": -0.1, "neighbours": "1 Si at 2.35 Å and 1 Mo at 2.53 Å", "replaces_atom": 191, "moved_off_that_site_A": 1.4, "counts_as_the_interface": true, "energy_eV": {"r2SCAN": -0.36, "HSE06": -0.41}, "electron_barrier_shift_eV": {"r2SCAN": -0.01, "HSE06": 0.03}}, {"relaxed_in": "r2SCAN", "place": "the interior of MoSi₂", "sort": "as an interstitial", "height_over_the_boundary_A": 7.6, "neighbours": "2 Si at 2.19 to 2.26 Å and 2 Mo at 2.19 to 2.21 Å", "largest_move_of_another_atom_A": 0.6, "counts_as_the_interface": false, "energy_eV": {"r2SCAN": 7.89, "HSE06": 7.95}}, {"relaxed_in": "r2SCAN", "place": "the interior of MoSi₂", "sort": "in place of Si", "height_over_the_boundary_A": 8.7, "neighbours": "5 Mo at 2.50 to 2.90 Å and 5 Si at 2.63 to 2.82 Å", "replaces_atom": 192, "counts_as_the_interface": false, "energy_eV": {"r2SCAN": 3.74}}], "change_in_an_electrons_potential_energy": {"about": "In r²SCAN, with the dopant on that lowest site: the median over the other atoms in slices of 4 Å, against the deep atoms of Si.", "height_over_the_boundary_A": [-29, -26, -22, -18, -14, -10, -6, -2, 2, 5, 10, 14], "eV": [0.0, 0.0, 0.0, 0.0, 0.0, 0.0, 0.0, -0.05, -0.04, -0.06, -0.05, -0.05]}, "structures": {"about": "Cartesian positions in Å, both relaxed in r²SCAN. The doped one has the lowest site at the interface, and began from PET-MAD's relaxed structure. Atoms count from 1.", "cell": [[-7.6993, 0.0, 0.0], [-3.8496, -11.5489, 0.0], [0.0, 0.0, 58.7172]], "boundary_z": 36.64, "held_atoms": [1, 2, 9, 10, 17, 18, 25, 26, 33, 34, 41, 42, 49, 50, 51, 52, 53, 54, 55, 56, 57, 58, 59, 60, 198, 199, 200, 201, 202, 203, 210, 211, 212, 213, 214, 215, 222, 223, 224, 225, 226, 227, 234, 235, 236, 237, 238, 239, 246, 247, 248, 249, 250, 251], "clean": ["Si -3.856 -9.312 7.873", "Si -5.780 -1.961 9.158", "Si -5.780 -0.032 10.518", "Si -3.855 -3.843 11.878", "Si -3.855 -1.918 13.239", "Si -1.930 -5.771 14.599", "Si -1.930 -3.846 15.961", "Si -7.704 -7.695 17.320", "Si -3.856 -5.462 7.873", "Si -9.630 -9.660 9.159", "Si -9.630 -7.731 10.518", "Si -7.705 -11.543 11.878", "Si -7.705 -9.618 13.238", "Si -1.930 -1.921 14.600", "Si -5.779 -11.545 15.961", "Si -7.704 -3.846 17.322", "Si -7.705 -9.312 7.873", "Si -1.931 -1.961 9.158", "Si -1.931 -0.032 10.518", "Si -7.705 -3.843 11.878", "Si -7.705 -1.918 13.239", "Si -5.780 -5.771 14.599", "Si -5.780 -3.846 15.961", "Si -3.855 -7.696 17.321", "Si -7.705 -5.462 7.873", "Si -5.781 -9.660 9.159", "Si -5.780 -7.731 10.518", "Si -3.855 -11.543 11.878", "Si -3.855 -9.618 13.238", "Si -5.780 -1.921 14.600", "Si -9.629 -11.545 15.961", "Si -3.855 -3.846 17.322", "Si -7.705 -1.613 7.873", "Si -5.780 -5.810 9.159", "Si -5.780 -3.881 10.518", "Si -3.855 -7.693 11.878", "Si -3.855 -5.768 13.238", "Si -9.629 -9.621 14.599", "Si -9.630 -7.696 15.960", "Si -7.704 -11.544 17.322", "Si -3.856 -1.613 7.873", "Si -9.630 -5.810 9.159", "Si -1.930 -3.881 10.518", "Si -7.705 -7.693 11.878", "Si -7.705 -5.768 13.238", "Si -5.780 -9.621 14.599", "Si -5.780 -7.696 15.959", "Si -3.854 -11.544 17.322", "H -3.856 -7.839 7.670", "H -3.856 -9.879 6.500", "H -3.855 -6.029 6.500", "H -3.856 -3.989 7.670", "H -7.705 -7.839 7.670", "H -7.705 -9.879 6.500", "H -7.705 -3.989 7.671", "H -7.705 -6.029 6.500", "H -7.705 -0.140 7.669", "H -7.705 -2.180 6.500", "H -3.856 -0.140 7.670", "H -3.856 -2.179 6.500", "Si -7.704 -5.772 18.683", "Si -5.779 -9.619 20.045", "Si -5.778 -7.695 21.409", "Si -3.854 -11.541 22.764", "Si -3.854 -9.621 24.134", "Si -5.785 -1.925 25.479", "Si -5.780 -0.010 26.845", "Si -3.849 -3.821 28.200", "Si -7.704 -1.921 18.682", "Si -5.779 -5.772 20.044", "Si -5.779 -3.847 21.402", "Si -3.854 -7.694 22.774", "Si -3.852 -5.767 24.134", "Si -9.625 -9.623 25.494", "Si -9.617 -7.693 26.849", "Si -3.863 -0.011 28.216", "Si -3.855 -5.772 18.683", "Si -9.629 -9.618 20.045", "Si -9.629 -7.695 21.410", "Si -7.705 -11.545 22.766", "Si -7.702 -9.623 24.131", "Si -1.932 -1.921 25.478", "Si -1.936 -0.008 26.852", "Si -7.713 -3.837 28.231", "Si -3.854 -1.920 18.682", "Si -1.930 -5.773 20.044", "Si -1.930 -3.847 21.402", "Si -7.702 -7.695 22.771", "Si -7.700 -5.766 24.128", "Si -5.780 -9.624 25.497", "Si -5.778 -7.690 26.848", "Si -0.005 -0.020 28.202", "Si -7.704 -9.618 18.683", "Si -1.929 -1.920 20.044", "Si -5.780 -11.544 21.404", "Si -7.704 -3.845 22.762", "Si -7.707 -1.919 24.118", "Si -5.779 -5.762 25.495", "Si -5.787 -3.834 26.859", "Si -3.848 -7.688 28.197", "Si -3.854 -9.619 18.683", "Si -5.779 -1.920 20.044", "Si -9.629 -11.543 21.404", "Si -3.854 -3.849 22.763", "Si -3.858 -1.925 24.121", "Si -1.922 -5.766 25.491", "Si -1.924 -3.835 26.847", "Si -7.695 -7.692 28.221", "Si -3.836 -1.923 29.603", "Si -1.973 -5.756 30.933", "Si -1.922 -3.853 32.334", "Si -7.795 -7.653 33.459", "Si -7.775 -5.882 34.981", "Si -6.288 -8.710 36.560", "Si -7.705 -9.632 29.564", "Si -1.915 -1.905 30.991", "Si -5.693 -11.505 32.349", "Si -7.692 -3.898 33.704", "Si -7.542 -2.010 35.078", "Si -5.976 -6.318 36.410", "Si -7.694 -1.919 29.611", "Si -5.763 -5.743 30.910", "Si -5.752 -3.871 32.350", "Si -4.010 -7.735 33.654", "Si -3.949 -5.806 35.091", "Si -9.625 -8.876 36.279", "Si -3.852 -9.633 29.526", "Si -5.756 -1.939 30.973", "Si -9.564 -11.528 32.285", "Si -3.821 -3.825 33.734", "Si -3.722 -1.792 35.027", "Si -9.705 -6.485 36.242", "Si -3.859 -5.746 29.537", "Si -9.650 -9.627 30.901", "Si -9.777 -7.708 32.252", "Si -7.647 -11.451 33.667", "Si -7.757 -9.443 34.928", "Si -1.781 -1.751 36.389", "Si -7.719 -5.766 29.590", "Si -5.757 -9.648 30.892", "Si -5.836 -7.704 32.189", "Si -7.574 -0.044 33.706", "Si -3.810 -9.670 35.106", "Si -5.587 -1.819 36.459", "Si -7.582 -3.050 38.649", "Mo -10.034 -7.574 38.612", "Si -8.727 -5.231 38.451", "Si -1.766 -1.847 40.937", "Mo -4.283 -6.435 40.936", "Si -3.026 -4.115 40.914", "Si -3.675 -0.670 43.191", "Mo -6.232 -5.285 43.190", "Si -4.949 -2.950 43.187", "Si -3.536 -5.362 38.739", "Mo -6.191 -9.890 38.767", "Si -4.864 -7.569 38.569", "Si -5.599 -4.145 40.949", "Mo -8.162 -8.740 40.895", "Si -6.857 -6.423 40.871", "Si -7.522 -2.990 43.167", "Mo -10.075 -7.588 43.182", "Si -8.795 -5.267 43.167", "Si -3.630 -9.902 38.716", "Mo -2.417 -2.957 38.682", "Si -1.130 -0.745 38.779", "Si -5.584 -8.735 40.898", "Mo -4.311 -1.810 40.958", "Si -6.887 -11.038 40.931", "Si -7.519 -7.608 43.149", "Mo -6.235 -0.658 43.192", "Si -8.792 -9.876 43.158", "Si -7.470 -7.570 38.577", "Mo -6.272 -0.667 38.702", "Si -8.763 -9.938 38.477", "Si -9.408 -6.447 40.850", "Mo -4.311 -11.044 40.942", "Si -3.007 -8.715 40.914", "Si -3.665 -5.300 43.170", "Mo -6.231 -9.895 43.188", "Si -4.942 -7.570 43.176", "Si -3.705 -0.643 38.687", "Mo -6.192 -5.267 38.728", "Si -5.084 -2.856 38.810", "Si -9.449 -11.054 40.876", "Mo -8.165 -4.115 40.942", "Si -6.892 -1.793 40.904", "Si -3.665 -9.913 43.171", "Mo -2.387 -2.968 43.197", "Si -1.095 -0.643 43.184", "Si -4.937 -10.931 36.826", "Si -4.473 -4.067 36.985", "Si -9.444 -11.068 45.432", "Mo -8.157 -4.126 45.445", "Si -6.870 -1.796 45.433", "Si -3.668 -9.914 47.696", "Mo -2.382 -2.969 47.702", "Si -1.094 -0.642 47.696", "Si -5.594 -8.762 49.956", "Mo -4.307 -1.814 49.956", "Si -6.870 -11.035 49.956", "Si -7.518 -7.607 52.217", "Mo -6.231 -0.659 52.217", "Si -8.794 -9.880 52.217", "Si -1.745 -1.833 45.438", "Mo -4.306 -6.435 45.447", "Si -3.021 -4.109 45.437", "Si -3.670 -0.676 47.697", "Mo -6.232 -5.280 47.701", "Si -4.945 -2.953 47.697", "Si -9.443 -11.072 49.956", "Mo -8.156 -4.124 49.956", "Si -6.870 -1.796 49.956", "Si -3.668 -9.917 52.217", "Mo -2.382 -2.969 52.217", "Si -1.095 -0.641 52.217", "Si -9.442 -6.452 45.432", "Mo -4.308 -11.051 45.446", "Si -3.017 -8.724 45.429", "Si -3.669 -5.297 47.697", "Mo -6.232 -9.898 47.702", "Si -4.944 -7.572 47.696", "Si -5.594 -4.143 49.956", "Mo -8.156 -8.744 49.956", "Si -6.870 -6.415 49.956", "Si -7.518 -2.988 52.217", "Mo -10.081 -7.589 52.217", "Si -8.794 -5.261 52.217", "Si -5.596 -4.145 45.436", "Mo -8.155 -8.744 45.442", "Si -6.871 -6.419 45.432", "Si -7.519 -2.987 47.696", "Mo -10.081 -7.589 47.701", "Si -8.794 -5.263 47.695", "Si -1.744 -1.833 49.956", "Mo -4.307 -6.434 49.956", "Si -3.020 -4.106 49.956", "Si -3.668 -0.678 52.217", "Mo -6.231 -5.279 52.217", "Si -4.944 -2.951 52.217", "Si -5.593 -8.759 45.435", "Mo -4.308 -1.815 45.451", "Si -6.869 -11.033 45.438", "Si -7.519 -7.606 47.695", "Mo -6.232 -0.659 47.701", "Si -8.794 -9.881 47.695", "Si -9.443 -6.452 49.956", "Mo -4.307 -11.053 49.956", "Si -3.020 -8.725 49.956", "Si -3.668 -5.297 52.217", "Mo -6.231 -9.899 52.217", "Si -4.944 -7.570 52.217"], "doped": ["Si -3.856 -9.312 7.762", "Si -5.780 -1.961 9.047", "Si -5.788 -0.029 10.407", "Si -3.865 -3.828 11.767", "Si -3.871 -1.900 13.128", "Si -1.949 -5.743 14.488", "Si -1.955 -3.815 15.850", "Si -7.731 -7.654 17.209", "Si -3.856 -5.462 7.762", "Si -9.630 -9.660 9.047", "Si -9.638 -7.727 10.406", "Si -7.715 -11.528 11.766", "Si -7.721 -9.599 13.126", "Si -1.949 -1.893 14.489", "Si -5.805 -11.513 15.849", "Si -7.732 -3.805 17.211", "Si -7.705 -9.312 7.762", "Si -1.931 -1.961 9.047", "Si -1.939 -0.029 10.407", "Si -7.715 -3.828 11.767", "Si -7.721 -1.900 13.128", "Si -5.798 -5.743 14.488", "Si -5.805 -3.815 15.850", "Si -3.882 -7.655 17.209", "Si -7.705 -5.462 7.762", "Si -5.781 -9.660 9.047", "Si -5.788 -7.727 10.406", "Si -3.865 -11.527 11.766", "Si -3.871 -9.599 13.126", "Si -5.798 -1.893 14.489", "Si -9.654 -11.513 15.849", "Si -3.882 -3.805 17.211", "Si -7.705 -1.613 7.761", "Si -5.780 -5.810 9.047", "Si -5.788 -3.878 10.407", "Si -3.865 -7.677 11.766", "Si -3.871 -5.749 13.127", "Si -9.648 -9.592 14.487", "Si -9.654 -7.665 15.848", "Si -7.731 -11.502 17.211", "Si -3.856 -1.613 7.762", "Si -9.630 -5.810 9.047", "Si -1.938 -3.878 10.407", "Si -7.715 -7.677 11.766", "Si -7.721 -5.749 13.127", "Si -5.798 -9.592 14.487", "Si -5.805 -7.665 15.848", "Si -3.882 -11.502 17.211", "H -3.856 -7.839 7.559", "H -3.856 -9.879 6.389", "H -3.855 -6.029 6.389", "H -3.856 -3.989 7.559", "H -7.705 -7.839 7.559", "H -7.705 -9.879 6.389", "H -7.705 -3.989 7.559", "H -7.705 -6.029 6.389", "H -7.705 -0.140 7.558", "H -7.705 -2.180 6.389", "H -3.856 -0.140 7.559", "H -3.856 -2.179 6.389", "Si -7.738 -5.728 18.571", "Si -5.815 -9.564 19.934", "Si -5.821 -7.638 21.300", "Si -3.898 -11.474 22.653", "Si -3.905 -9.552 24.024", "Si -5.835 -1.848 25.365", "Si -5.841 0.066 26.735", "Si -3.910 -3.729 28.099", "Si -7.738 -1.876 18.570", "Si -5.815 -5.719 19.933", "Si -5.821 -3.789 21.289", "Si -3.899 -7.627 22.664", "Si -3.904 -5.692 24.019", "Si -9.680 -9.547 25.386", "Si -9.683 -7.605 26.730", "Si -3.922 0.068 28.097", "Si -3.888 -5.728 18.571", "Si -9.664 -9.563 19.934", "Si -9.671 -7.638 21.301", "Si -7.748 -11.477 22.654", "Si -7.753 -9.555 24.023", "Si -1.981 -1.841 25.365", "Si -1.989 0.069 26.742", "Si -7.770 -3.736 28.118", "Si -3.888 -1.875 18.570", "Si -1.966 -5.720 19.933", "Si -1.972 -3.789 21.288", "Si -7.747 -7.629 22.663", "Si -7.753 -5.694 24.017", "Si -5.832 -9.546 25.389", "Si -5.837 -7.604 26.734", "Si -0.064 0.067 28.103", "Si -7.738 -9.574 18.572", "Si -1.965 -1.866 19.931", "Si -5.821 -11.486 21.293", "Si -7.748 -3.779 22.647", "Si -7.755 -1.852 24.004", "Si -5.831 -5.679 25.382", "Si -5.842 -3.750 26.749", "Si -3.910 -7.594 28.086", "Si -3.888 -9.574 18.572", "Si -5.815 -1.865 19.931", "Si -9.671 -11.485 21.292", "Si -3.898 -3.779 22.648", "Si -3.906 -1.854 24.009", "Si -1.980 -5.679 25.378", "Si -1.984 -3.747 26.740", "Si -7.764 -7.587 28.094", "Si -3.918 -1.829 29.508", "Si -2.019 -5.647 30.827", "Si -2.025 -3.759 32.259", "Si -7.777 -7.551 33.390", "Si -7.805 -5.792 34.953", "Si -5.995 -8.822 36.374", "Si -7.777 -9.535 29.412", "Si -2.002 -1.814 30.898", "Si -5.841 -11.379 32.203", "Si -7.779 -3.798 33.609", "Si -7.664 -1.791 34.848", "Si -5.880 -6.297 36.307", "Si -7.770 -1.828 29.519", "Si -5.828 -5.636 30.792", "Si -5.837 -3.777 32.253", "Si -4.002 -7.653 33.452", "Si -3.976 -5.846 34.915", "Si -9.643 -8.919 36.230", "Si -3.916 -9.535 29.418", "Si -5.840 -1.828 30.893", "Si -9.685 -11.391 32.188", "Si -3.932 -3.753 33.673", "Si -3.871 -1.668 34.929", "Si -9.748 -6.529 36.175", "Si -3.913 -5.655 29.434", "Si -9.694 -9.521 30.771", "Si -9.747 -7.605 32.127", "Si -7.768 -11.320 33.569", "Si -7.740 -9.331 34.876", "Si -1.850 -1.519 36.215", "Si -7.778 -5.660 29.470", "Si -5.851 -9.537 30.746", "Si -5.867 -7.602 32.052", "Si -7.750 0.175 33.555", "Si -3.923 -9.478 35.015", "Si -5.782 -1.654 36.313", "Si -7.592 -2.980 38.608", "Mo -10.030 -7.577 38.613", "Si -8.717 -5.329 38.690", "Si -1.735 -1.850 40.969", "Mo -4.265 -6.461 40.951", "Si -2.998 -4.119 40.928", "Si -3.663 -0.690 43.165", "Mo -6.216 -5.298 43.190", "Si -4.934 -2.966 43.174", "Si -3.626 -5.348 38.765", "Mo -6.183 -9.880 38.717", "Si -4.864 -7.598 38.561", "Si -5.568 -4.147 40.897", "Mo -8.152 -8.754 40.926", "Si -6.843 -6.458 40.928", "Si -7.502 -3.004 43.169", "Mo -10.065 -7.605 43.194", "Si -8.776 -5.279 43.177", "Si -3.571 -9.887 38.757", "Mo -2.392 -2.976 38.723", "Si -1.168 -0.756 38.784", "Si -5.573 -8.762 40.880", "Mo -4.297 -1.832 40.932", "Si -6.877 -11.054 40.900", "Si -7.507 -7.631 43.156", "Mo -6.223 -0.672 43.184", "Si -8.781 -9.901 43.168", "Si -7.461 -7.634 38.678", "Mo -6.278 -0.678 38.677", "Si -8.744 -9.947 38.356", "Si -9.410 -6.475 40.893", "Mo -4.296 -11.058 40.928", "Si -2.991 -8.725 40.928", "Si -3.654 -5.315 43.172", "Mo -6.218 -9.917 43.183", "Si -4.931 -7.591 43.184", "Si -3.730 -0.691 38.661", "Mo -6.149 -5.368 38.753", "Si -4.898 -2.984 38.576", "Si -9.425 -11.075 40.859", "Mo -8.128 -4.133 40.928", "Si -6.852 -1.816 40.874", "Si -3.654 -9.930 43.172", "Mo -2.369 -2.988 43.195", "Si -1.082 -0.652 43.186", "Si -4.662 -10.970 36.913", "Si -6.417 -3.898 36.780", "Si -9.435 -11.083 45.431", "Mo -8.147 -4.135 45.446", "Si -6.860 -1.806 45.431", "Si -3.664 -9.921 47.697", "Mo -2.377 -2.974 47.703", "Si -1.090 -0.648 47.697", "Si -5.594 -8.762 49.956", "Mo -4.307 -1.814 49.956", "Si -6.870 -11.035 49.956", "Si -7.518 -7.607 52.217", "Mo -6.231 -0.659 52.217", "Si -8.794 -9.880 52.217", "Si -1.735 -1.842 45.438", "Mo -4.298 -6.445 45.448", "Si -3.012 -4.119 45.441", "Si -3.665 -0.682 47.695", "Mo -6.227 -5.284 47.702", "Si -4.940 -2.957 47.696", "Si -9.443 -11.072 49.956", "Mo -8.156 -4.124 49.956", "Si -6.870 -1.796 49.956", "Si -3.668 -9.917 52.217", "Mo -2.382 -2.969 52.217", "Si -1.095 -0.641 52.217", "Si -9.433 -6.463 45.437", "Mo -4.299 -11.064 45.447", "Si -3.010 -8.737 45.434", "Si -3.665 -5.302 47.698", "Mo -6.227 -9.904 47.702", "Si -4.940 -7.578 47.696", "Si -5.594 -4.143 49.956", "Mo -8.156 -8.744 49.956", "Si -6.870 -6.415 49.956", "Si -7.518 -2.988 52.217", "Mo -10.081 -7.589 52.217", "Si -8.794 -5.260 52.217", "Si -5.585 -4.153 45.437", "Mo -8.148 -8.756 45.445", "Si -6.861 -6.429 45.431", "Si -7.514 -2.991 47.696", "Mo -10.077 -7.594 47.702", "Si -8.789 -5.268 47.696", "Si -1.744 -1.833 49.956", "Mo -4.307 -6.434 49.956", "Si -3.020 -4.106 49.956", "Si -3.668 -0.678 52.217", "Mo -6.231 -5.279 52.217", "Si -4.944 -2.951 52.217", "Si -5.587 -8.773 45.436", "Mo -4.297 -1.826 45.445", "Si -6.862 -11.046 45.431", "Si -7.514 -7.612 47.695", "Mo -6.227 -0.665 47.701", "Si -8.789 -9.888 47.694", "Si -9.443 -6.452 49.956", "Mo -4.307 -11.053 49.956", "Si -3.020 -8.725 49.956", "Si -3.668 -5.297 52.217", "Mo -6.231 -9.898 52.217", "Si -4.944 -7.570 52.217", "Cl -2.357 -3.804 36.404"]}, "notes_on_the_results": {"warnings": ["At the interface r²SCAN puts Cl 0.36 eV lower in place of Si, so the main values aren't those of its lowest site.", "Inside MoSi₂, r²SCAN puts Cl 4.15 eV lower in place of Si, so the main value from there isn't counted from its lowest site."]}, "run_times": ["r²SCAN relaxation in our DFT code, 52 runs (251 to 252 atoms): 329 to 1,103 s each on 16 vCPUs (AMD EPYC).", "search of the dopant's sites with the learned potential PET-MAD (251 atoms): 1,765 s on 16 vCPUs (AMD EPYC).", "r²SCAN single point in our DFT code, 14 runs (2 to 252 atoms): 3 to 584 s each on 16 vCPUs (AMD EPYC, Intel Xeon).", "r²SCAN relaxation in our DFT code, 8 runs (252 to 503 atoms): 472 to 1,554 s each on 32 vCPUs (AMD EPYC).", "r²SCAN single point in our DFT code, 13 runs (251 to 503 atoms): 242 to 792 s each on 32 vCPUs (AMD EPYC).", "HSE06 single point in our DFT code, 12 runs (251 to 252 atoms): 141 to 540 s each on 32 vCPUs (AMD EPYC).", "HSE06 single point in our DFT code (2 atoms): 7 s on 16 vCPUs (AMD EPYC).", "r²SCAN band edges of a bulk crystal in our DFT code, 2 runs (2 atoms): 5 s each on 16 vCPUs (AMD EPYC).", "HSE06 band edges of a bulk crystal in our DFT code (2 atoms): 7 s on 16 vCPUs (AMD EPYC)."]}